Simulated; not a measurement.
{"formula": "Sr2Au4Ga3Si", "space_group": "P-4m2", "property": "optical response and colour of a metal", "method": {"name": "r²SCAN", "program": "dft", "known_error": "In our tests on 21 metals, its reflectance near 633 nm missed the measured one by 4 percentage points in the median, but by 19 to 28 in copper, TiN and AuAl₂, and in an earlier test by 38 in VN."}, "notes": ["The spectrum is that of independent particles, without local fields or spin–orbit coupling. The free electrons' damping isn't calculated, but taken as 0.1 eV. The transitions between bands are smeared by 0.1 eV, and their lifetimes, which would smooth peaks and dips, are left out.", "A reflectance is a flat surface's at normal incidence, and the colour is that of its mirror reflection in daylight. They and ε are means over polarisations. The film is free-standing and has that mean ε, and the sunlight is AM1.5G. The sphere is far smaller than the wavelength, and a value for a range is a mean over photon energy.", "r²SCAN puts the filled d bands of Au too high, so any transitions from them begin too low, in a true metal by some tenths of an eV.", "The lowest plasmon is taken as the first energy at which ε₁ rises through zero with an ε₂ under 2, or under 5 if that zero is sharp. The strongest peak of energy loss can lie far higher. Over 8 eV ε₁ often grazes zero, so the plasmon can be many eV wide, and another zero could have counted. Its energy hasn't been tested against measurement."], "values": {"unscreened_plasma_energy_of_free_electrons_eV": 4.87, "least_unscreened_plasma_energy_over_polarisations_eV": 2.34, "polarisation_of_plasmon_and_onset": "across c", "lowest_plasmon_eV": 12.01, "interband_onset_eV": null, "reflectance_percent": {"450 nm": 65, "550 nm": 66, "633 nm": 66, "650 nm": 67}, "permittivity_at_633_nm": {"ε1": -11, "ε2": 18}, "interband_ε2": {"0.5 eV": 63, "0.75 eV": 47, "1 eV": 40, "1.25 eV": 31, "1.5 eV": 26, "2 eV": 17, "3 eV": 5.6, "5 eV": 6.0}, "plasmonic_quality_−ε1/ε2_at_633_nm": 0.64, "colour_CIELAB": {"L*": 85, "a*": 0, "b*": 2, "C*": 2}, "sunlight_absorbed_by_an_opaque_piece_percent": 31, "daylight_through_a_10_nm_film_percent": 27, "width_of_hyperbolic_range_eV": 0.0, "absorption_of_a_small_sphere_in_water_um2_per_um3": {"400 to 700 nm": 24, "700 to 1350 nm": 4.3}, "mean_interband_ε2_from_800_to_2500_nm": 40}, "structure": {"cell": {"a": 4.496, "c": 10.412}, "sites": [["Sr", "2g", 0, 0.5, 0.2531], ["Au", "1a", 0, 0, 0], ["Au", "1b", 0.5, 0.5, 0], ["Au", "2g", 0, 0.5, 0.6229], ["Ga", "1c", 0.5, 0.5, 0.5], ["Ga", "2g", 0, 0.5, 0.8724], ["Si", "1d", 0, 0, 0.5]], "relaxed_in": "r²SCAN", "starting_structure": "a calculated one from the Alexandria database"}, "ground_state": {"method": "r²SCAN", "program": "dft", "energy_above_hull_meV_per_atom": 19, "magnetic_order": "none"}, "notes_on_the_results": {"notes": ["The free electrons' plasma energy is 4.87 eV (5.7 across c and 2.3 along c). The plasmon is given for light polarised across c, where the crystal conducts best. That polarisation's ε₁ first rises through zero at 4.59 eV, but with an ε₂ of 4.5 that is too damped to count as a plasmon. With such a loss a zero counts only if its width is under a fifth of its energy, and this one's width is more than that energy. The lowest zero that is sharp, or has little loss, is the plasmon at 12.01 eV.", "Up to 8 eV, the mean ε₂ of the transitions between bands has a local peak of 6.0 at 5.1 eV. For light polarised across c, the ε₂ of the transitions between bands is already over 1 at 0.3 eV, the lowest energy that is looked at, so no onset is given. A clear window, in which it stays under 1 just above the plasmon, is looked for only where the plasmon lies under 5 eV.", "At 633 nm, depending on the polarisation, it reflects 67% across c and 64% along c, a contrast of 3 points.", "Between 0.5 and 5 eV, a small sphere of it in water absorbs with its most prominent peak at 4.16 eV, where its cross-section for each volume is 75 μm² per μm³ and ε is −1.7 + 4.3i for the polarisation that absorbs most. The sphere's plasmon needs ε₁ near −3.5 and a small ε₂.", "From 3.35 eV to 4.59 eV, ε₁ is negative for one polarisation and positive for another, and that is the widest of several such stretches. But to count as hyperbolic it has to be larger in size than ε₂ in both, and no such range is 0.05 eV wide. Within that stretch it comes nearest at 3.64 eV, where ε is −2.5 + 5.1i across c and 2.0 + 6.0i along c."]}, "run_times": {"this_property": ["r²SCAN single point with independent-particle optics (10 atoms, 294 k-points, 147-point k-mesh for the optics, 144 bands, k·p interpolation between the k-points): 1.8 min on 4 vCPUs (AMD EPYC)."]}}